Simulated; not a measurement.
{"formula": "Eu3Gd(PO4)4", "space_group": "Cm", "property": "Mössbauer parameters", "of": {"nucleus": "155Gd"}, "method": {"name": "r²SCAN", "program": "dft", "known_error": "In our tests its isomer shifts missed 17 measured ones by 0.02 mm/s on average, of a range of 0.7."}, "notes": ["The parameters are for atoms at rest. Velocities are for the γ ray of 86.5 keV. The coupling is eQVzz, for the ground level's tabulated quadrupole moment Q of +1270 mb (Stone, IAEA, INDC(NDS)-0833, 2021).", "The isomer shift is against a source in SmPd₃, from the density at the nucleus by a straight line that is fitted to the measured shifts of 17 sites. Thirteen of those sites are in closely related silicides, and none is in an oxide. In our tests on three metals, Vzz was 0.4 to 1.6 times the measured one.", "Spin–orbit coupling is left out, which can move the gradients at and beside Eu and Gd. In our tests it moved some heavy elements' by next to nothing, and Bi's in Bi₂Se₃ by over half.", "The gradients are those of the magnetic state, whose order, uneven filling of the orbitals or slight distortion can give a site a gradient or an asymmetry that the structure's symmetry forbids.", "The remaining notes are on the crystal's structure and ground state.", "r²SCAN puts Eu's filled 4f levels too high, which narrows the gap of a compound of divalent Eu or closes it, and its volume can be 5% too small. It also binds trivalent Eu too weakly, by about 0.6 eV for each Eu atom beyond its usual error, in our test against measurement.", "Beside the open 4f shell of trivalent Ce, Eu or Yb, the gap in r²SCAN usually opens at the 4f levels, and was 4 to 8 times too narrow in our tests on five oxides.", "r²SCAN can choose the wrong magnetic order, or give one to a crystal that really has none."], "caution": "The crystal's structure or ground state is in some doubt; see the notes after the results.", "values": {"sites": {"Gd": {"isomer_shift_mm_per_s": 0.6, "quadrupole_coupling_mm_per_s": -3.78, "Vzz_1e21_V_per_m2": -8.59, "asymmetry": 0.02, "Vzz_axis": "at 76° to its shortest bond (to O)"}}}, "structure": {"cell": {"a": 9.32, "b": 7.027, "c": 9.319, "beta": 97.85}, "sites": [["Eu", "2a", 0, 0, 0], ["Eu", "2a", 0.1244, 0, 0.6264], ["Eu", "2a", 0.4985, 0, 0.5019], ["Gd", "2a", 0.6262, 0, 0.1275], ["P", "2a", 0.2513, 0, 0.2512], ["P", "2a", 0.3765, 0, 0.8781], ["P", "2a", 0.7497, 0, 0.7531], ["P", "2a", 0.8749, 0, 0.3767], ["O", "2a", 0.2128, 0, 0.8871], ["O", "2a", 0.2437, 0, 0.416], ["O", "2a", 0.3854, 0, 0.7143], ["O", "2a", 0.4162, 0, 0.2444], ["O", "2a", 0.7112, 0, 0.3854], ["O", "2a", 0.7427, 0, 0.9179], ["O", "2a", 0.8838, 0, 0.2131], ["O", "2a", 0.9143, 0, 0.7453], ["O", "4b", 0.1742, 0.1734, 0.1748], ["O", "4b", 0.173, 0.3271, 0.6758], ["O", "4b", 0.4537, 0.3283, 0.4555], ["O", "4b", 0.4551, 0.172, 0.9565]], "relaxed_in": "r²SCAN", "starting_structure": "a guess, made by putting other elements into another crystal's structure, and relaxing or resizing it with learned potentials"}, "ground_state": {"method": "r²SCAN", "program": "dft", "energy_above_hull_meV_per_atom": 3, "magnetic_order": "ferromagnetic", "kind_of_order_is_decided_in_this_method": false}, "notes_on_the_results": {"notes": ["No hyperfine field is given, since in our tests at Eu and Gd its contact part was 3 to 8 times the whole measured field.", "The remaining notes are on the crystal's structure and ground state.", "Its Eu has a moment of about 6 μB, which marks it as trivalent, or nearly so. The real trivalent ion has no moment in its ground state, since its orbital moment, which is left out here, cancels its spin. r²SCAN also puts its one empty majority-spin 4f level at or just above the Fermi level, which closes any real gap or makes it far too narrow.", "The magnetic order is undecided, since the lowest states are too close to rank with confidence."]}, "run_times": {"this_property": ["r²SCAN single point with electric field gradients (24 atoms, 128 k-points, spin-polarised): 4.1 min on 16 vCPUs (Intel Xeon)."]}}